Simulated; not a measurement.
{"step": "H in the O vacancy → the vacancy + H on a nearby anion, in a cell of charge +1", "site": "a vacancy of O", "place": "0.6 Å into the amorphous Al₂O₃ from interface 1, amorphous InGaZnO₄ under amorphous Al₂O₃", "stack": "amorphous Al₂O₃ on amorphous InGaZnO₄", "series": ["the reactions of one O vacancy (at O134, a vacancy of O) in a stack of amorphous Al₂O₃ on amorphous InGaZnO₄, by the reagent", "the step H in the O vacancy → the vacancy + H on a nearby anion, in a cell of charge +1, at the O vacancy of amorphous Al₂O₃ in a stack of amorphous Al₂O₃ on amorphous InGaZnO₄, by its depth at interface 1, amorphous InGaZnO₄ under amorphous Al₂O₃", "H in the O vacancy → the vacancy + H on a nearby anion, in a cell of charge +1, at the vacancy that O134 leaves in a stack of amorphous Al₂O₃ on amorphous InGa₃Zn₂O₈, and in stacks made from the same glass, by the channel's share of In among In and Ga"], "model": "The clean cell has 270 atoms and is 11.0 × 11.0 Å in the plane. It repeats 14 Å of amorphous InGaZnO₄ and 11 Å of amorphous Al₂O₃, with no vacuum. The periodic stack has 14 Å of amorphous InGaZnO₄ and 11 Å of amorphous Al₂O₃, with two abrupt interfaces and no hydrogen. Both glasses were melted and quenched together, with walls to keep their cations from mixing, on the learned potential NEP89, and then annealed on the learned potential PET-MAD, while a restraint kept the layers from polarising along the normal. This one was chosen from 8 that r²SCAN relaxed, by their energies, gaps, built-in fields and odd coordinations. r²SCAN aged it by keeping whichever of 630 local disturbances lowered it, and relaxed its atoms and its period at a fixed area. The disorder of so small a cell leaves a built-in field of about 0.4 V/nm in the amorphous InGaZnO₄, in r²SCAN. It is one model of many possible local structures.", "method": "Plane-wave PAW DFT in our DFT code, with waves that fade out about a cutoff of 510 eV and end at 561, the one k-point (¼, ¼, ¼) and 0.01 eV of Gaussian smearing. A model of springs sketched routes for this step, with its possible partners and the sides from which they meet. A learned potential followed those, and proposed 4 routes. The meta-GGA r²SCAN took a single point at each one's top, and relaxed the ends of each, with all atoms free in a fixed lattice. It ran a climbing-image nudged elastic band of five inner images on 2 of them, and the one with about the lowest top is given, with a preference for the named bonds and for low ends. The screened hybrid HSE06 then relaxed that route's ends and band again. The values in the double range-separated hybrid HISS are single points on HSE06's structures. A charge's periodic images are removed by this study's own solution of Komsa and Pasquarello's model for layered dielectrics. A band edge is the bulk's in the same functional, lined up by the potential in its layer. Every functional's start, top and end were solved with a search for lower electronic states. This is one step at one site of one model, and another mechanism can be lower. The energies have no vibrations, tunnelling or temperature.", "known_errors": "Against 10 measured activation energies of H₂'s reaction with dangling bonds and of the H's loss, with zero-point terms, HSE06 was 0.35 eV off on average (16% of their size). That missed our marks, but beat predicting no change between like cases. The others' mean misses were: HISS 0.36 eV (17%), r²SCAN 0.39 eV (18%). At the Si and Ge of a channel, its barriers counted from H₂ in the gas were on average 0.33 eV too low (21%), and its energies to free an H atom 0.48 eV too high (18%). Some of the measured barriers count from H₂ dissolved in the oxide, which could move that first error by 0.1 eV (6%) either way. Those are all in Si, SiGe, SiC or SiO₂, and no other material's, passivant's or step's energy was checked. In 162 cases drawn at random, a wider search from another seed found a top over 0.1 eV lower in r²SCAN for 11, by up to 1.05 eV (65% of its barrier). In 124 cases, VASP's r²SCAN barrier on the same structures differed by 0.01 eV on average (0.9%).", "notes": ["In HSE06 and r²SCAN an atom over 5 Å away moves by over 0.4 Å between the ends, so the energies may include a change in the stack itself.", "In r²SCAN another route's end, with the products placed otherwise, lies 0.07 eV under this one's, so the barrier from there is that much higher.", "The two paths differ in whether Al156–O210 and Zn47–O268 change, so some of the functionals' spread may come from that.", "In HSE06, HISS and r²SCAN the end has spin or a change of bonds elsewhere in the stack. Its energy then depends on this thin cell, so no barrier or reaction energy uses it."], "conventions": "The reaction energy is the end's less the start's. Each is this route's own local minimum, with the reactants or the products side by side, and their lowest form can lie well under it. Atoms keep their numbers in the clean stack, but for added ones and the site's own H, which follow those, and z runs across the layers. Each near atom is given in one periodic image, so a bond may cross the cell's edge. An IAO charge is an atom's charge in our DFT code's intrinsic atomic orbitals. This thin cell's gap is wider than the bulk's, so it can hold a carrier on atoms that it would leave in a thick layer.", "bonds_in_HSE06": {"broken": ["In25–O229", "In39–O102", "In39–O117", "In40–O105", "Zn44–O264", "Zn53–O129", "Zn60–O129", "O82–Al149", "O82–Al153", "Al171–H271", "Al179–H271"], "formed": ["Ga18–O129", "In25–O264", "Zn43–O85", "Zn44–O104", "Zn47–O268", "Zn53–O102", "Zn60–O126", "O82–Al171", "O82–Al176", "O105–Al153", "O229–H271"]}, "barrier_eV": {"HSE06": 1.56, "HISS": 1.6, "r²SCAN": 1.58}, "agreement_of_the_functionals": {"spread_of_the_barrier": "0.04 eV, or 3% of HSE06's barrier"}, "paths": {"HSE06": {"distance_along_it_angstrom": [0.0, 1.28, 3.12, 4.74, 6.2, 8.13, 9.98], "uncorrected_energy_eV": [0.0, 0.01, 0.73, 1.58, 0.73, 0.18, -0.77], "lengths_angstrom": {"Ga18–O129": [2.95, 2.75, 2.75, 2.7, 2.55, 2.01, 1.96], "In25–O229": [2.16, 2.15, 2.82, 3.14, 3.51, 3.5, 2.84], "In25–O264": [3.59, 3.63, 3.44, 3.28, 2.41, 2.22, 2.35], "In39–O102": [2.06, 2.06, 2.07, 2.08, 2.12, 2.33, 2.64], "In39–O117": [2.45, 2.97, 2.39, 2.26, 2.62, 3.34, 3.4], "In40–O105": [2.1, 2.24, 2.22, 2.25, 2.34, 2.84, 3.6], "Zn43–O85": [2.69, 2.71, 2.63, 2.63, 2.45, 2.33, 2.24], "Zn44–O104": [2.55, 2.66, 2.5, 2.53, 2.1, 2.05, 2.06], "Zn44–O264": [2.16, 2.11, 2.17, 2.15, 2.67, 2.95, 2.95], "Zn47–O268": [2.66, 2.53, 2.17, 2.13, 2.09, 2.12, 2.28], "Zn53–O102": [3.85, 3.77, 3.76, 3.77, 3.65, 2.97, 2.23], "Zn53–O129": [2.02, 2.06, 2.05, 2.06, 2.09, 2.63, 3.2], "Zn60–O126": [2.94, 2.97, 2.95, 2.95, 2.97, 2.2, 2.15], "Zn60–O129": [2.1, 2.14, 2.15, 2.16, 2.2, 2.9, 2.95], "O82–Al149": [1.93, 2.91, 2.75, 2.89, 3.07, 3.32, 3.35], "O82–Al153": [1.84, 1.94, 1.93, 1.93, 2.02, 2.04, 2.31], "O82–Al171": [2.68, 1.97, 1.94, 1.91, 1.87, 1.88, 1.83], "O82–Al176": [3.08, 2.36, 2.61, 2.57, 2.4, 2.17, 2.0], "O105–Al153": [3.39, 3.32, 3.34, 3.35, 3.32, 2.89, 1.88], "Al171–H271": [1.77, 1.83, 2.11, 2.47, 2.6, 2.59, 2.48], "Al179–H271": [1.85, 1.9, 3.02, 4.36, 5.08, 5.07, 5.22], "O229–H271": [2.58, 2.64, 2.37, 1.45, 0.95, 0.96, 0.96]}}, "r²SCAN": {"distance_along_it_angstrom": [0.0, 1.63, 3.84, 5.16, 6.59, 8.15, 9.67], "uncorrected_energy_eV": [0.0, 0.39, 1.61, 0.74, 0.25, -0.52, -0.75], "lengths_angstrom": {"Ga18–O129": [2.92, 2.74, 2.65, 2.57, 2.13, 2.04, 1.96], "In25–O229": [2.18, 2.34, 3.18, 3.34, 3.52, 3.13, 2.62], "In25–O264": [3.58, 3.7, 3.21, 2.7, 2.24, 2.3, 2.47], "In39–O102": [2.06, 2.06, 2.09, 2.11, 2.15, 2.21, 2.57], "In39–O117": [2.4, 2.61, 2.26, 2.53, 3.07, 3.17, 3.32], "In40–O105": [2.11, 2.23, 2.25, 2.34, 2.45, 3.46, 3.61], "Zn43–O85": [2.6, 2.57, 2.53, 2.47, 2.35, 2.35, 2.2], "Zn44–O104": [2.45, 2.47, 2.41, 2.19, 2.08, 2.09, 2.06], "Zn44–O264": [2.19, 2.16, 2.19, 2.47, 2.9, 2.92, 2.91], "Zn53–O102": [3.83, 3.71, 3.73, 3.66, 3.46, 3.3, 2.24], "Zn53–O129": [2.01, 2.05, 2.07, 2.07, 2.22, 2.37, 3.17], "Zn60–O126": [2.89, 2.91, 2.91, 2.94, 2.25, 2.15, 2.15], "Zn60–O129": [2.12, 2.15, 2.18, 2.2, 2.85, 2.95, 2.93], "O82–Al149": [1.94, 2.72, 2.88, 3.0, 3.21, 3.34, 3.35], "O82–Al153": [1.85, 1.92, 1.93, 2.02, 2.03, 2.1, 2.39], "O82–Al171": [2.67, 1.95, 1.91, 1.87, 1.88, 1.85, 1.82], "O82–Al176": [3.08, 2.58, 2.59, 2.48, 2.3, 2.05, 2.01], "O105–Al153": [3.39, 3.32, 3.33, 3.31, 3.2, 1.95, 1.88], "Al156–O210": [2.14, 2.34, 2.5, 2.51, 2.5, 2.5, 2.44], "Al171–H271": [1.77, 1.81, 2.46, 2.66, 2.61, 2.56, 2.48], "Al179–H271": [1.86, 2.58, 4.3, 5.22, 5.07, 5.19, 5.24], "O229–H271": [2.59, 2.47, 1.5, 0.96, 0.96, 0.96, 0.97]}}}, "hydrogen's_vibrations_in_r²SCAN": {"moving_atoms_with_all_others_held": ["H271"], "harmonic_modes_per_cm": {"start": [879, 1011, 1454], "top": ["260i", 581, 1486], "end": [693, 854, 3592]}, "zero_point_energy_to_add_eV": {"barrier": {"H": -0.079, "D": -0.056}, "reverse_barrier": {"H": -0.19, "D": -0.135}, "reaction_energy": {"H": 0.111, "D": 0.079}}}, "rates": {"about": "Estimates as (kT/h) exp(−barrier/kT), with any zero-point term above, and with no entropy or tunnelling. They are for atoms that already lie as at that end, so the supply of a reactant isn't in them. A barrier under 0.15 eV has none, nor has a path with no top between its ends, or an end that is held or that lies over a dip. The isotope ratio is from the harmonic partition functions of the modes above. An error of 0.1 eV is a factor of 18 at 125 °C, and of 6 at 400 °C.", "forward at 125 °C": {"log10_per_second": {"HSE06": -5.8, "HISS": -6.3, "r²SCAN": -6.1}, "spread_in_decades": 0.5, "rate_over_that_with_D_for_every_moving_H": 2.0}, "forward at 400 °C": {"log10_per_second": {"HSE06": 2.1, "HISS": 1.8, "r²SCAN": 1.9}, "spread_in_decades": 0.3, "rate_over_that_with_D_for_every_moving_H": 1.6}}, "electrons_in_HSE06": {"gap of amorphous InGaZnO₄, eV": 2.62, "start": {"iao_charges": {"H271": -0.27, "Al149": 1.28, "Al171": 1.19, "Al179": 1.21, "O229": -0.84}, "localised orbitals over the valence edge of amorphous InGaZnO₄": [{"eV": -0.41, "spin": "both", "filling": 1.0, "largest_shares": {"H271": 0.13, "O130": 0.09, "O112": 0.06, "O229": 0.05}}]}, "top": {"iao_charges": {"H271": 0.05, "Al149": 1.29, "Al171": 1.32, "Al179": 1.29, "O229": -0.86}, "localised orbitals over the valence edge of amorphous InGaZnO₄": [{"eV": 1.69, "spin": "both", "filling": 1.0, "largest_shares": {"H271": 0.26, "O229": 0.22, "In25": 0.16, "O117": 0.05}}]}, "end": {"iao_charges": {"H271": 0.38, "Al149": 1.29, "Al171": 1.32, "Al179": 1.29, "O229": -0.75}}}, "ends_in_HSE06": {"start": [{"atom": "H271", "bonds_angstrom": {"Al171": 1.768, "Al179": 1.853}, "bond_angles_degrees": [136.2]}, {"atom": "Al149", "bonds_angstrom": {"O204": 1.751, "O105": 1.772, "O130": 1.816, "O246": 1.932, "O82": 1.934}}, {"atom": "Al171", "bonds_angstrom": {"H271": 1.768, "O229": 1.787, "O205": 1.851, "O210": 1.852, "O228": 1.867}}, {"atom": "Al179", "bonds_angstrom": {"O112": 1.75, "O62": 1.798, "O216": 1.828, "H271": 1.853, "O106": 1.866}}, {"atom": "O229", "bonds_angstrom": {"Al171": 1.787, "Al172": 2.037, "In25": 2.159}, "bond_angles_degrees": [105.1, 107.7, 122.1]}], "end": [{"atom": "H271", "bonds_angstrom": {"O229": 0.961}}, {"atom": "Al149", "bonds_angstrom": {"O105": 1.709, "O204": 1.716, "O130": 1.741, "O246": 1.767}, "bond_angles_degrees": [100.8, 104.6, 106.5, 110.6, 115.9, 117.8]}, {"atom": "Al171", "bonds_angstrom": {"O228": 1.791, "O210": 1.799, "O82": 1.833, "O229": 1.856, "O205": 1.922}}, {"atom": "Al179", "bonds_angstrom": {"O112": 1.714, "O216": 1.772, "O62": 1.787, "O106": 1.8}, "bond_angles_degrees": [89.6, 99.3, 106.3, 109.4, 123.7, 129.3]}, {"atom": "O229", "bonds_angstrom": {"H271": 0.961, "Al171": 1.856, "Al172": 2.063}, "bond_angles_degrees": [92.4, 117.7, 120.1]}]}, "near_atoms_in_HSE06_angstrom": {"start": {"H271": [-0.97, 2.31, -0.51], "O229": [0.29, 0.42, 0.71], "In25": [-0.86, -0.54, -0.85], "O204": [1.88, 0.78, -1.33], "Al171": [-0.57, 1.92, 1.17], "Al172": [2.23, 0.98, 0.43], "O205": [-2.19, 1.25, 1.75], "O122": [-2.32, -1.25, 0.66], "Al183": [-2.28, -0.44, 2.23], "O82": [1.72, 2.77, 0.06], "O61": [3.0, -0.56, 0.76], "O133": [1.26, -2.89, 0.83], "Al188": [0.74, 0.27, 3.19], "O117": [-0.09, -0.52, -2.99], "O106": [-2.32, 0.71, -1.72], "O220": [-0.82, -0.72, 3.18], "Al149": [1.8, 2.45, -1.84], "O228": [0.11, 1.95, 2.91], "O221": [2.31, 1.07, 2.45], "O210": [-1.27, 3.57, 1.63], "Al154": [-2.94, 2.81, 2.11], "Al179": [-2.52, 2.56, -1.49], "Al176": [2.01, 2.77, 3.13], "O105": [1.38, 4.14, -2.19], "O264": [-3.89, -2.36, -1.48], "Al153": [3.36, 3.5, 0.49], "O62": [-2.73, 4.05, -0.51], "O112": [-1.96, 3.1, -3.06], "Al182": [-1.52, 4.93, 0.49], "Al156": [-0.71, 3.5, 3.68], "O102": [-0.45, -3.14, -4.3], "In39": [-0.8, -1.32, -5.19], "Ga18": [3.57, 1.51, -4.31], "Zn53": [2.5, -1.01, -5.55], "In40": [1.93, 3.93, -4.2], "Zn47": [5.16, 3.34, -2.16], "Zn43": [-4.08, -0.2, -4.97], "Zn44": [-5.14, -2.25, -3.24], "O268": [4.12, -5.2, -2.05], "O104": [-4.47, -2.12, -5.7], "O85": [5.23, 1.89, -5.09], "O129": [4.17, -0.38, -6.49], "Zn60": [3.63, -0.6, -8.51], "O126": [3.8, -1.16, -11.39]}, "top, those over 0.1 Å from the start": {"H271": [0.0, 0.0, 0.0], "O229": [0.62, 0.42, 1.25], "In25": [-1.2, -0.61, -1.1], "O204": [1.83, 0.91, -1.23], "Al171": [-0.14, 2.03, 1.4], "Al172": [2.26, 1.0, 0.6], "O205": [-1.93, 1.19, 1.68], "O122": [-2.46, -1.3, 0.63], "O82": [1.5, 2.72, 0.71], "O61": [3.1, -0.54, 0.78], "O117": [-0.14, -0.49, -3.23], "O106": [-2.59, 0.87, -1.88], "Al149": [1.88, 2.36, -2.13], "O228": [0.19, 1.99, 3.17], "O221": [2.51, 1.08, 2.67], "O210": [-1.19, 3.51, 1.42], "Al154": [-2.76, 2.68, 2.02], "Al179": [-2.93, 2.66, -1.82], "O105": [1.46, 4.02, -2.11], "Al153": [3.26, 3.52, 0.67], "O62": [-2.76, 3.94, -0.61], "O112": [-2.11, 3.15, -3.25], "Al156": [-0.66, 3.5, 3.85], "Ga18": [3.6, 1.42, -4.44], "Zn53": [2.41, -1.02, -5.5], "In40": [1.93, 3.91, -4.3], "Zn47": [4.92, 3.61, -2.13], "O268": [4.2, -5.39, -2.02]}, "end, those over 0.1 Å from the start": {"H271": [0.12, -0.55, 1.08], "O229": [0.28, 0.3, 0.65], "In25": [-1.47, -0.9, -1.24], "O204": [1.96, 0.95, -1.26], "Al171": [-0.3, 1.87, 1.44], "Al172": [2.23, 0.96, 0.55], "O205": [-2.04, 1.13, 1.76], "Al183": [-2.22, -0.5, 2.3], "O82": [1.38, 2.51, 1.06], "O133": [1.26, -2.96, 0.9], "Al188": [0.79, 0.2, 3.49], "O117": [-0.17, -0.22, -2.73], "O106": [-2.62, 0.81, -1.62], "O220": [-0.72, -0.83, 3.2], "Al149": [2.12, 2.37, -2.21], "O228": [0.02, 1.78, 3.2], "O221": [2.32, 0.89, 2.67], "O210": [-1.24, 3.4, 1.45], "Al154": [-2.84, 2.65, 2.05], "Al179": [-2.88, 2.57, -1.83], "Al176": [2.03, 2.72, 2.93], "O105": [2.3, 3.66, -1.1], "O264": [-3.45, -2.16, -1.41], "O62": [-2.72, 3.89, -0.63], "O112": [-2.06, 3.01, -3.27], "Al182": [-1.57, 4.84, 0.46], "Al156": [-0.7, 3.4, 3.82], "O102": [0.23, -3.15, -4.22], "In39": [-1.53, -1.65, -5.5], "Ga18": [3.7, 1.09, -4.67], "Zn53": [1.63, -1.59, -4.99], "In40": [2.11, 3.79, -4.7], "Zn47": [4.97, 3.54, -2.31], "Zn43": [-4.24, 0.17, -4.99], "Zn44": [-5.34, -2.15, -3.69], "O268": [4.21, -5.33, -2.01], "O104": [-4.76, -1.84, -5.64], "O85": [5.44, 1.97, -5.18], "O129": [4.16, -0.04, -6.2], "Zn60": [3.69, -0.46, -9.08], "O126": [3.73, -0.99, -11.16]}}, "other_routes_in_r²SCAN": ["Its top lies 0.53 eV over the given one's."], "in_a_second_code_eV": {"about": "r²SCAN single points on the same structures, over the start and uncorrected.", "VASP 6.6.1": {"top": 1.63, "end": -0.86}, "our DFT code": {"top": 1.61, "end": -0.75}}, "run_times": ["r²SCAN relaxation in our DFT code (270 atoms): 71 s on 16 vCPUs (AMD EPYC).", "r²SCAN single point with a search for lower states in our DFT code, 4 runs (270 atoms): 120 to 154 s each on 16 vCPUs (AMD EPYC).", "searches for saddles and their ends with a learned potential, and not DFT (270 atoms): 120 s on one shared H100.", "r²SCAN single point in our DFT code, 4 runs (270 atoms): 36 to 50 s each on 16 vCPUs (AMD EPYC).", "r²SCAN relaxation of a reaction's end in our DFT code, 8 runs (270 atoms): 77 to 356 s each on 16 vCPUs (AMD EPYC).", "r²SCAN elastic band in our DFT code, 2 runs (270 atoms): 1,006 to 1,081 s each on 16 vCPUs (AMD EPYC).", "HSE06 relaxation in our DFT code (270 atoms): 19 s on one H200.", "HSE06 single point with a search for lower states in our DFT code, 3 runs (270 atoms): 35 to 39 s each on one H200.", "HSE06 relaxation of a reaction's end in our DFT code, 2 runs (270 atoms): 178 to 410 s each on 16 vCPUs (AMD EPYC).", "HSE06 elastic band in our DFT code (270 atoms): 4,864 s on 32 vCPUs (AMD EPYC).", "HSE06 single point with a search for lower states in our DFT code (270 atoms): 39 s on one H100.", "HISS single point with a search for lower states in our DFT code, 2 runs (270 atoms): 53 to 68 s each on one H200.", "HISS single point with a search for lower states in our DFT code, 2 runs (270 atoms): 60 to 63 s each on one H100.", "r²SCAN displacements of hydrogen in our DFT code, 3 runs (270 atoms): 140 to 146 s each on 16 vCPUs (AMD EPYC)."]}